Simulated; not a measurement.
{"material": "amorphous Lu₀.₉Hf₀.₁O₀.₉₄N₀.₄ on 4H-SiC", "family": "amorphous insulators on GaN and silicon carbide", "design": {"channel": "4H-SiC", "host": "Lu", "guest": "Hf", "share": 0.1, "nitrogen": 0.3}, "what": "one periodic stack of amorphous Lu₀.₉Hf₀.₁O₀.₉₄N₀.₄ and 4H-SiC(0001), with two interfaces", "formula": "Hf4Lu38C120H24N20O47Si120", "method": "Quenched from the melt with the learned potential PET-MAD, and partly relaxed in r²SCAN with the channel's inner planes held. The barriers use this stack's line-up, HSE06 edges for the channel, and dielectric-dependent PBE0 edges for the vibrating glass. The channel is two mirrored halves, whose backs are capped with hydrogen and face each other across a gap.", "check_against_measurements": {"summary": "Barriers for holes were compared with 18 photoemission values from three groups, mostly of simple oxides on GaN. A change of insulator within one group's values was 0.63 eV off, against 1.03 eV for predicting no change, but among the metal oxides alone it was hardly better than predicting no change. Barriers for electrons failed the same check (1.6 eV off, no better than no change), and oxynitrides, the interface's own dipole and the other properties are unchecked.", "properties": {"barrier for holes": {"bar": "missed, with an error in a change of 0.63 eV, where 0.5 was allowed and predicting no change gives 1.03", "least_change_taken_as_resolved": "0.65 eV"}}, "failed": {"barrier for electrons": "an error in a change of 1.63 eV, against a bar of 0.50 and 1.60 for predicting no change"}}, "known_limit": "Against 12 measured cases on GaN and SiC, ten of this method's conduction edges were within about 0.8 eV, as often high as low. MgO's was about 3 eV too low, and that of an oxide of Al and Ti 1.5 eV too high. So a change in the barrier for electrons between insulators was no better than predicting none.", "caveats": ["By our own rule, a cell is partly crystallised if its cations' strongest Bragg peak is over half a perfect crystal's. Glassy ones have 0.15 to 0.4 of it, and some lie between.", "The hybrid's gaps of these glasses can miss those of real films by about 2 eV either way. Silica's is 9.9 eV against a measured 8.9 (Afanas'ev and Stesmans, 2000), and MgO's barriers on GaN are 2.3 eV for holes and 0.1 for electrons, against a measured 1.2 and 2.8 (Supardan and colleagues, 2019)."], "quench_ps": 13.8, "partly_crystallised": false, "strongest_bragg_peak_of_the_cations": 0.233, "barriers_ev": {"electrons": 0.05, "holes": 0.556}, "r2scan_gap_at_one_k_point_ev": 1.11, "largest_force_left_ev_angstrom": 0.048, "structure_from_learned_potential": {"lattice_angstrom": [[9.228, 5.328, 0.0], [-9.228, 5.328, 0.0], [0.0, 0.0, 47.19]], "sites_fractional": [["Si", 0.0008, 0.5057, 0.5815], ["Si", 0.1699, 0.8444, 0.5825], ["Si", 0.998, 0.0047, 0.5793], ["Si", 0.1664, 0.3369, 0.5804], ["Si", 0.3308, 0.6686, 0.5807], ["Si", 0.3329, 0.1715, 0.5792], ["Si", 0.4965, 0.5035, 0.5806], ["Si", 0.6621, 0.8351, 0.5828], ["Si", 0.5009, 0.0088, 0.5799], ["Si", 0.6686, 0.339, 0.5812], ["Si", 0.8347, 0.6696, 0.583], ["Si", 0.8319, 0.1747, 0.5791], ["C", 0.1665, 0.6732, 0.5686], ["C", 0.3339, 0.0052, 0.5668], ["C", 0.1653, 0.1701, 0.5667], ["C", 0.3318, 0.5035, 0.5668], ["C", 0.4979, 0.8372, 0.5682], ["C", 0.5014, 0.3387, 0.5677], ["C", 0.6663, 0.6702, 0.5687], ["C", 0.8295, 0.0032, 0.5681], ["C", 0.6664, 0.1728, 0.5665], ["C", 0.8343, 0.5038, 0.5678], ["C", 0.9999, 0.8377, 0.5681], ["C", 0.001, 0.3391, 0.5674], ["Si", 0.1664, 0.668, 0.5279], ["Si", 0.333, 0.0003, 0.5271], ["Si", 0.1663, 0.1671, 0.527], ["Si", 0.3332, 0.5008, 0.5271], ["Si", 0.4996, 0.8336, 0.5277], ["Si", 0.5008, 0.3346, 0.5274], ["Si", 0.6669, 0.6674, 0.5282], ["Si", 0.8321, 0.9998, 0.5275], ["Si", 0.6665, 0.1679, 0.5269], ["Si", 0.8335, 0.5007, 0.5278], ["Si", 0.9999, 0.8336, 0.5278], ["Si", 0.0003, 0.3347, 0.5273], ["C", 0.1667, 0.5, 0.5141], ["C", 0.3333, 0.8333, 0.5141], ["C", 0.1667, 1.0, 0.5141], ["C", 0.3333, 0.3333, 0.5141], ["C", 0.5, 0.6667, 0.5141], ["C", 0.5, 0.1667, 0.5141], ["C", 0.6667, 0.5, 0.5141], ["C", 0.8333, 0.8333, 0.5141], ["C", 0.6667, 1.0, 0.5141], ["C", 0.8333, 0.3333, 0.5141], ["C", 0.0, 0.6667, 0.5141], ["C", 0.0, 0.1667, 0.5141], ["Si", 0.1667, 0.5, 0.474], ["Si", 0.3333, 0.8333, 0.474], ["Si", 0.1667, 1.0, 0.474], ["Si", 0.3333, 0.3333, 0.474], ["Si", 0.5, 0.6667, 0.474], ["Si", 0.5, 0.1667, 0.474], ["Si", 0.6667, 0.5, 0.474], ["Si", 0.8333, 0.8333, 0.474], ["Si", 0.6667, 1.0, 0.474], ["Si", 0.8333, 0.3333, 0.474], ["Si", 0.0, 0.6667, 0.474], ["Si", 0.0, 0.1667, 0.474], ["C", 0.1667, 0.6667, 0.4606], ["C", 0.3333, 0.0, 0.4606], ["C", 0.1667, 0.1667, 0.4606], ["C", 0.3333, 0.5, 0.4606], ["C", 0.5, 0.8333, 0.4606], ["C", 0.5, 0.3333, 0.4606], ["C", 0.6667, 0.6667, 0.4606], ["C", 0.8333, 0.0, 0.4606], ["C", 0.6667, 0.1667, 0.4606], ["C", 0.8333, 0.5, 0.4606], ["C", 0.0, 0.8333, 0.4606], ["C", 0.0, 0.3333, 0.4606], ["Si", 0.1667, 0.6667, 0.4206], ["Si", 0.3333, 0.0, 0.4206], ["Si", 0.1667, 0.1667, 0.4206], ["Si", 0.3333, 0.5, 0.4206], ["Si", 0.5, 0.8333, 0.4206], ["Si", 0.5, 0.3333, 0.4206], ["Si", 0.6667, 0.6667, 0.4206], ["Si", 0.8333, 0.0, 0.4206], ["Si", 0.6667, 0.1667, 0.4206], ["Si", 0.8333, 0.5, 0.4206], ["Si", 0.0, 0.8333, 0.4206], ["Si", 0.0, 0.3333, 0.4206], ["C", 1.0, 0.5, 0.4074], ["C", 0.1667, 0.8333, 0.4074], ["C", 0.0, 0.0, 0.4074], ["C", 0.1667, 0.3333, 0.4074], ["C", 0.3333, 0.6667, 0.4074], ["C", 0.3333, 0.1667, 0.4074], ["C", 0.5, 0.5, 0.4074], ["C", 0.6667, 0.8333, 0.4074], ["C", 0.5, 1.0, 0.4074], ["C", 0.6667, 0.3333, 0.4074], ["C", 0.8333, 0.6667, 0.4074], ["C", 0.8333, 0.1667, 0.4074], ["Si", 1.0, 0.5, 0.3673], ["Si", 0.1667, 0.8333, 0.3673], ["Si", 0.0, 0.0, 0.3673], ["Si", 0.1667, 0.3333, 0.3673], ["Si", 0.3333, 0.6667, 0.3673], ["Si", 0.3333, 0.1667, 0.3673], ["Si", 0.5, 0.5, 0.3673], ["Si", 0.6667, 0.8333, 0.3673], ["Si", 0.5, 1.0, 0.3673], ["Si", 0.6667, 0.3333, 0.3673], ["Si", 0.8333, 0.6667, 0.3673], ["Si", 0.8333, 0.1667, 0.3673], ["C", 0.1667, 0.6667, 0.3539], ["C", 0.3333, 0.0, 0.3539], ["C", 0.1667, 0.1667, 0.3539], ["C", 0.3333, 0.5, 0.3539], ["C", 0.5, 0.8333, 0.3539], ["C", 0.5, 0.3333, 0.3539], ["C", 0.6667, 0.6667, 0.3539], ["C", 0.8333, 0.0, 0.3539], ["C", 0.6667, 0.1667, 0.3539], ["C", 0.8333, 0.5, 0.3539], ["C", 0.0, 0.8333, 0.3539], ["C", 0.0, 0.3333, 0.3539], ["H", 0.1667, 0.6667, 0.3313], ["H", 0.3333, 0.0, 0.3313], ["H", 0.1667, 0.1667, 0.3313], ["H", 0.3333, 0.5, 0.3313], ["H", 0.5, 0.8333, 0.3313], ["H", 0.5, 0.3333, 0.3313], ["H", 0.6667, 0.6667, 0.3313], ["H", 0.8333, 0.0, 0.3313], ["H", 0.6667, 0.1667, 0.3313], ["H", 0.8333, 0.5, 0.3313], ["H", 0.0, 0.8333, 0.3313], ["H", 0.0, 0.3333, 0.3313], ["Si", 0.0008, 0.5005, 0.0067], ["Si", 0.1606, 0.8349, 0.9985], ["Si", 0.9957, 0.0082, 0.0005], ["Si", 0.1807, 0.3445, 0.9967], ["Si", 0.336, 0.674, 0.0003], ["Si", 0.3265, 0.1607, 0.0011], ["Si", 0.5059, 0.5042, 0.9998], ["Si", 0.6664, 0.8329, 0.9988], ["Si", 0.5007, 0.0069, 0.9999], ["Si", 0.6608, 0.3323, 0.9981], ["Si", 0.8342, 0.6743, 0.0007], ["Si", 0.8305, 0.166, 0.996], ["C", 0.1661, 0.6693, 0.0134], ["C", 0.3303, 0.997, 0.014], ["C", 0.1658, 0.1722, 0.0135], ["C", 0.3389, 0.5084, 0.0134], ["C", 0.502, 0.8386, 0.0129], ["C", 0.4972, 0.3316, 0.0134], ["C", 0.6681, 0.6705, 0.0144], ["C", 0.8282, 0.002, 0.0133], ["C", 0.6687, 0.1719, 0.0126], ["C", 0.8318, 0.5013, 0.0119], ["C", 0.9993, 0.8398, 0.0136], ["C", 0.0028, 0.3335, 0.0112], ["Si", 0.1674, 0.6677, 0.0539], ["Si", 0.3328, 0.9995, 0.0533], ["Si", 0.1668, 0.1682, 0.0531], ["Si", 0.3346, 0.5012, 0.0529], ["Si", 0.5011, 0.8344, 0.053], ["Si", 0.4993, 0.3324, 0.053], ["Si", 0.6673, 0.6681, 0.0536], ["Si", 0.8316, 0.0001, 0.0529], ["Si", 0.6669, 0.1673, 0.0526], ["Si", 0.8321, 0.5001, 0.0535], ["Si", 0.9997, 0.8349, 0.0532], ["Si", 0.0005, 0.3321, 0.0529], ["C", 0.1667, 0.5, 0.0666], ["C", 0.3333, 0.8333, 0.0666], ["C", 0.1667, 1.0, 0.0666], ["C", 0.3333, 0.3333, 0.0666], ["C", 0.5, 0.6667, 0.0666], ["C", 0.5, 0.1667, 0.0666], ["C", 0.6667, 0.5, 0.0666], ["C", 0.8333, 0.8333, 0.0666], ["C", 0.6667, 1.0, 0.0666], ["C", 0.8333, 0.3333, 0.0666], ["C", 0.0, 0.6667, 0.0666], ["C", 0.0, 0.1667, 0.0666], ["Si", 0.1667, 0.5, 0.1067], ["Si", 0.3333, 0.8333, 0.1067], ["Si", 0.1667, 1.0, 0.1067], ["Si", 0.3333, 0.3333, 0.1067], ["Si", 0.5, 0.6667, 0.1067], ["Si", 0.5, 0.1667, 0.1067], ["Si", 0.6667, 0.5, 0.1067], ["Si", 0.8333, 0.8333, 0.1067], ["Si", 0.6667, 1.0, 0.1067], ["Si", 0.8333, 0.3333, 0.1067], ["Si", 0.0, 0.6667, 0.1067], ["Si", 0.0, 0.1667, 0.1067], ["C", 0.1667, 0.6667, 0.1201], ["C", 0.3333, 0.0, 0.1201], ["C", 0.1667, 0.1667, 0.1201], ["C", 0.3333, 0.5, 0.1201], ["C", 0.5, 0.8333, 0.1201], ["C", 0.5, 0.3333, 0.1201], ["C", 0.6667, 0.6667, 0.1201], ["C", 0.8333, 0.0, 0.1201], ["C", 0.6667, 0.1667, 0.1201], ["C", 0.8333, 0.5, 0.1201], ["C", 0.0, 0.8333, 0.1201], ["C", 0.0, 0.3333, 0.1201], ["Si", 0.1667, 0.6667, 0.1601], ["Si", 0.3333, 0.0, 0.1601], ["Si", 0.1667, 0.1667, 0.1601], ["Si", 0.3333, 0.5, 0.1601], ["Si", 0.5, 0.8333, 0.1601], ["Si", 0.5, 0.3333, 0.1601], ["Si", 0.6667, 0.6667, 0.1601], ["Si", 0.8333, 0.0, 0.1601], ["Si", 0.6667, 0.1667, 0.1601], ["Si", 0.8333, 0.5, 0.1601], ["Si", 0.0, 0.8333, 0.1601], ["Si", 0.0, 0.3333, 0.1601], ["C", 1.0, 0.5, 0.1733], ["C", 0.1667, 0.8333, 0.1733], ["C", 0.0, 0.0, 0.1733], ["C", 0.1667, 0.3333, 0.1733], ["C", 0.3333, 0.6667, 0.1733], ["C", 0.3333, 0.1667, 0.1733], ["C", 0.5, 0.5, 0.1733], ["C", 0.6667, 0.8333, 0.1733], ["C", 0.5, 1.0, 0.1733], ["C", 0.6667, 0.3333, 0.1733], ["C", 0.8333, 0.6667, 0.1733], ["C", 0.8333, 0.1667, 0.1733], ["Si", 1.0, 0.5, 0.2134], ["Si", 0.1667, 0.8333, 0.2134], ["Si", 0.0, 0.0, 0.2134], ["Si", 0.1667, 0.3333, 0.2134], ["Si", 0.3333, 0.6667, 0.2134], ["Si", 0.3333, 0.1667, 0.2134], ["Si", 0.5, 0.5, 0.2134], ["Si", 0.6667, 0.8333, 0.2134], ["Si", 0.5, 1.0, 0.2134], ["Si", 0.6667, 0.3333, 0.2134], ["Si", 0.8333, 0.6667, 0.2134], ["Si", 0.8333, 0.1667, 0.2134], ["C", 0.1667, 0.6667, 0.2268], ["C", 0.3333, 0.0, 0.2268], ["C", 0.1667, 0.1667, 0.2268], ["C", 0.3333, 0.5, 0.2268], ["C", 0.5, 0.8333, 0.2268], ["C", 0.5, 0.3333, 0.2268], ["C", 0.6667, 0.6667, 0.2268], ["C", 0.8333, 0.0, 0.2268], ["C", 0.6667, 0.1667, 0.2268], ["C", 0.8333, 0.5, 0.2268], ["C", 0.0, 0.8333, 0.2268], ["C", 0.0, 0.3333, 0.2268], ["H", 0.1667, 0.6667, 0.2495], ["H", 0.3333, 0.0, 0.2495], ["H", 0.1667, 0.1667, 0.2495], ["H", 0.3333, 0.5, 0.2495], ["H", 0.5, 0.8333, 0.2495], ["H", 0.5, 0.3333, 0.2495], ["H", 0.6667, 0.6667, 0.2495], ["H", 0.8333, 0.0, 0.2495], ["H", 0.6667, 0.1667, 0.2495], ["H", 0.8333, 0.5, 0.2495], ["H", 0.0, 0.8333, 0.2495], ["H", 0.0, 0.3333, 0.2495], ["N", 0.1744, 0.8164, 0.7281], ["O", 0.0965, 0.93, 0.7856], ["Lu", 0.488, 0.1816, 0.6432], ["O", 0.5557, 0.9465, 0.9134], ["Lu", 0.606, 0.0814, 0.7012], ["O", 0.5139, 0.6489, 0.7772], ["O", 0.5002, 0.0194, 0.9654], ["O", 0.6734, 0.9095, 0.677], ["N", 0.0435, 0.8838, 0.6732], ["N", 0.2287, 0.8971, 0.8992], ["O", 0.27, 0.4226, 0.8113], ["Lu", 0.351, 0.2757, 0.8189], ["O", 0.1563, 0.3816, 0.6719], ["N", 0.8907, 0.8494, 0.917], ["Lu", 0.6142, 0.4313, 0.8806], ["Lu", 0.3158, 0.4719, 0.7657], ["O", 0.9992, 0.022, 0.6151], ["Lu", 0.3321, 0.8624, 0.9397], ["O", 0.4812, 0.502, 0.6157], ["Lu", 0.7184, 0.6871, 0.7648], ["O", 0.3066, 0.1763, 0.6684], ["O", 0.774, 0.8492, 0.7994], ["Lu", 0.3884, 0.9302, 0.7553], ["N", 0.4667, 0.1277, 0.7307], ["O", 0.4675, 0.4577, 0.7287], ["O", 0.3295, 0.1728, 0.6137], ["Lu", 0.8306, 0.0288, 0.6386], ["O", 0.5451, 0.2984, 0.7994], ["N", 0.988, 0.5482, 0.6847], ["Lu", 0.3945, 0.5714, 0.9397], ["O", 0.8134, 0.1424, 0.7263], ["Hf", 0.9785, 0.9366, 0.8169], ["Lu", 0.5569, 0.7167, 0.7023], ["Lu", 0.3076, 0.5158, 0.8625], ["Lu", 0.7671, 0.0278, 0.7664], ["O", 0.8561, 0.2085, 0.9055], ["Lu", 0.776, 0.9704, 0.9322], ["Lu", 0.9488, 0.6979, 0.7106], ["O", 0.1239, 0.1293, 0.8349], ["Lu", 0.8456, 0.3467, 0.6452], ["O", 0.5057, 0.0257, 0.6146], ["Lu", 0.5398, 0.3226, 0.7563], ["O", 0.7608, 0.8536, 0.7354], ["N", 0.4334, 0.7416, 0.8508], ["Lu", 0.549, 0.7985, 0.8119], ["O", 0.3081, 0.1363, 0.967], ["O", 0.3164, 0.2689, 0.7708], ["O", 0.9487, 0.7995, 0.8457], ["Hf", 0.3083, 0.4895, 0.6429], ["O", 0.6514, 0.3326, 0.9634], ["O", 0.3373, 0.6968, 0.9656], ["O", 0.0832, 0.4246, 0.8536], ["Lu", 0.9846, 0.7623, 0.8874], ["Lu", 0.2514, 0.0124, 0.7018], ["Lu", 0.4691, 0.8519, 0.6422], ["O", 0.205, 0.1837, 0.9144], ["O", 0.4634, 0.4871, 0.6712], ["Lu", 0.4271, 0.3096, 0.9405], ["N", 0.1953, 0.4758, 0.7285], ["N", 0.2141, 0.3716, 0.9617], ["O", 0.735, 0.671, 0.6857], ["Lu", 0.1069, 0.9752, 0.9387], ["O", 0.3774, 0.6764, 0.6718], ["O", 0.8725, 0.1876, 0.6719], ["Lu", 0.6295, 0.4523, 0.6987], ["N", 0.6538, 0.8372, 0.6197], ["Lu", 0.0168, 0.6887, 0.6436], ["O", 0.1733, 0.342, 0.6148], ["Lu", 0.0395, 0.2702, 0.8208], ["O", 0.0012, 0.5069, 0.6167], ["N", 0.1136, 0.116, 0.7185], ["N", 0.988, 0.1374, 0.7816], ["Lu", 0.8738, 0.3331, 0.8695], ["Hf", 0.153, 0.0199, 0.6398], ["Lu", 0.2391, 0.6756, 0.7065], ["O", 0.4016, 0.3614, 0.8598], ["O", 0.6706, 0.3309, 0.6163], ["Lu", 0.4238, 0.9061, 0.8751], ["O", 0.6602, 0.287, 0.6755], ["Lu", 0.8913, 0.0103, 0.7031], ["O", 0.4261, 0.0732, 0.8483], ["Lu", 0.9874, 0.3578, 0.7052], ["O", 0.8292, 0.1869, 0.6141], ["N", 0.829, 0.1627, 0.9604], ["Lu", 0.3153, 0.1291, 0.882], ["Lu", 0.6656, 0.6553, 0.6406], ["O", 0.3282, 0.6594, 0.6162], ["O", 0.7116, 0.3585, 0.8509], ["N", 0.5313, 0.5131, 0.9648], ["Lu", 0.0798, 0.2895, 0.9255], ["O", 0.2371, 0.4881, 0.9062], ["N", 0.1466, 0.8252, 0.9633], ["Lu", 0.6621, 0.1811, 0.9333], ["O", 0.8252, 0.5533, 0.9024], ["O", 0.82, 0.1847, 0.8348], ["Hf", 0.1268, 0.0986, 0.7611], ["O", 0.5467, 0.5438, 0.911], ["Lu", 0.739, 0.6341, 0.937], ["Lu", 0.6148, 0.1736, 0.8225], ["O", 0.6623, 0.8158, 0.9641], ["N", 0.514, 0.2362, 0.9064], ["O", 0.428, 0.991, 0.6714], ["N", 0.8385, 0.6634, 0.6189], ["O", 0.4673, 0.8398, 0.7241], ["N", 0.7526, 0.5306, 0.7391], ["Lu", 0.2758, 0.3359, 0.7012], ["N", 0.1785, 0.8671, 0.6189], ["O", 0.9844, 0.0185, 0.9665], ["N", 0.5647, 0.9845, 0.7888]]}, "structure_after_r2scan": {"lattice_angstrom": [[9.228, 5.328, 0.0], [-9.228, 5.328, 0.0], [0.0, 0.0, 47.19]], "sites_fractional": [["Si", 0.9997, 0.4998, 0.5813], ["Si", 0.1706, 0.8372, 0.5823], ["Si", 0.0001, 0.0004, 0.5794], ["Si", 0.1664, 0.3319, 0.5798], ["Si", 0.3279, 0.6588, 0.5802], ["Si", 0.3336, 0.1665, 0.5795], ["Si", 0.4979, 0.4987, 0.5806], ["Si", 0.662, 0.8298, 0.5824], ["Si", 0.5011, 0.0025, 0.5791], ["Si", 0.6692, 0.3334, 0.5814], ["Si", 0.8348, 0.6651, 0.583], ["Si", 0.833, 0.169, 0.5792], ["C", 0.1658, 0.6671, 0.5682], ["C", 0.3341, 0.0007, 0.5668], ["C", 0.1664, 0.1658, 0.5668], ["C", 0.3328, 0.4977, 0.5665], ["C", 0.4964, 0.8306, 0.5681], ["C", 0.5017, 0.3339, 0.568], ["C", 0.6667, 0.6658, 0.5685], ["C", 0.8311, 0.9987, 0.5681], ["C", 0.6673, 0.1678, 0.5665], ["C", 0.8337, 0.4995, 0.5679], ["C", 0.0009, 0.8334, 0.5682], ["C", 0.0008, 0.3344, 0.5672], ["Si", 0.1662, 0.667, 0.5278], ["Si", 0.3328, 0.9996, 0.5272], ["Si", 0.1666, 0.1664, 0.527], ["Si", 0.3334, 0.4997, 0.527], ["Si", 0.4992, 0.8323, 0.5276], ["Si", 0.5008, 0.3337, 0.5276], ["Si", 0.6669, 0.6666, 0.5281], ["Si", 0.8325, 0.9991, 0.5276], ["Si", 0.6668, 0.1674, 0.527], ["Si", 0.8332, 0.4999, 0.5279], ["Si", 0.0001, 0.8329, 0.5279], ["Si", 0.0001, 0.3339, 0.5273], ["C", 0.1667, 0.5, 0.5141], ["C", 0.3333, 0.8333, 0.5141], ["C", 0.1667, 1.0, 0.5141], ["C", 0.3333, 0.3333, 0.5141], ["C", 0.5, 0.6667, 0.5141], ["C", 0.5, 0.1667, 0.5141], ["C", 0.6667, 0.5, 0.5141], ["C", 0.8333, 0.8333, 0.5141], ["C", 0.6667, 1.0, 0.5141], ["C", 0.8333, 0.3333, 0.5141], ["C", 0.0, 0.6667, 0.5141], ["C", 0.0, 0.1667, 0.5141], ["Si", 0.1667, 0.5, 0.474], ["Si", 0.3333, 0.8333, 0.474], ["Si", 0.1667, 1.0, 0.474], ["Si", 0.3333, 0.3333, 0.474], ["Si", 0.5, 0.6667, 0.474], ["Si", 0.5, 0.1667, 0.474], ["Si", 0.6667, 0.5, 0.474], ["Si", 0.8333, 0.8333, 0.474], ["Si", 0.6667, 1.0, 0.474], ["Si", 0.8333, 0.3333, 0.474], ["Si", 0.0, 0.6667, 0.474], ["Si", 0.0, 0.1667, 0.474], ["C", 0.1667, 0.6667, 0.4606], ["C", 0.3333, 0.0, 0.4606], ["C", 0.1667, 0.1667, 0.4606], ["C", 0.3333, 0.5, 0.4606], ["C", 0.5, 0.8333, 0.4606], ["C", 0.5, 0.3333, 0.4606], ["C", 0.6667, 0.6667, 0.4606], ["C", 0.8333, 0.0, 0.4606], ["C", 0.6667, 0.1667, 0.4606], ["C", 0.8333, 0.5, 0.4606], ["C", 0.0, 0.8333, 0.4606], ["C", 0.0, 0.3333, 0.4606], ["Si", 0.1667, 0.6667, 0.4206], ["Si", 0.3333, 0.0, 0.4206], ["Si", 0.1667, 0.1667, 0.4206], ["Si", 0.3333, 0.5, 0.4206], ["Si", 0.5, 0.8333, 0.4206], ["Si", 0.5, 0.3333, 0.4206], ["Si", 0.6667, 0.6667, 0.4206], ["Si", 0.8333, 0.0, 0.4206], ["Si", 0.6667, 0.1667, 0.4206], ["Si", 0.8333, 0.5, 0.4206], ["Si", 0.0, 0.8333, 0.4206], ["Si", 0.0, 0.3333, 0.4206], ["C", 1.0, 0.5, 0.4074], ["C", 0.1667, 0.8333, 0.4074], ["C", 0.0, 0.0, 0.4074], ["C", 0.1667, 0.3333, 0.4074], ["C", 0.3333, 0.6667, 0.4074], ["C", 0.3333, 0.1667, 0.4074], ["C", 0.5, 0.5, 0.4074], ["C", 0.6667, 0.8333, 0.4074], ["C", 0.5, 1.0, 0.4074], ["C", 0.6667, 0.3333, 0.4074], ["C", 0.8333, 0.6667, 0.4074], ["C", 0.8333, 0.1667, 0.4074], ["Si", 1.0, 0.5, 0.3673], ["Si", 0.1667, 0.8333, 0.3673], ["Si", 0.0, 0.0, 0.3673], ["Si", 0.1667, 0.3333, 0.3673], ["Si", 0.3333, 0.6667, 0.3673], ["Si", 0.3333, 0.1667, 0.3673], ["Si", 0.5, 0.5, 0.3673], ["Si", 0.6667, 0.8333, 0.3673], ["Si", 0.5, 1.0, 0.3673], ["Si", 0.6667, 0.3333, 0.3673], ["Si", 0.8333, 0.6667, 0.3673], ["Si", 0.8333, 0.1667, 0.3673], ["C", 0.1667, 0.6667, 0.3539], ["C", 0.3333, 0.0, 0.3539], ["C", 0.1667, 0.1667, 0.3539], ["C", 0.3333, 0.5, 0.3539], ["C", 0.5, 0.8333, 0.3539], ["C", 0.5, 0.3333, 0.3539], ["C", 0.6667, 0.6667, 0.3539], ["C", 0.8333, 0.0, 0.3539], ["C", 0.6667, 0.1667, 0.3539], ["C", 0.8333, 0.5, 0.3539], ["C", 0.0, 0.8333, 0.3539], ["C", 0.0, 0.3333, 0.3539], ["H", 0.1667, 0.6667, 0.3313], ["H", 0.3333, 0.0, 0.3313], ["H", 0.1667, 0.1667, 0.3313], ["H", 0.3333, 0.5, 0.3313], ["H", 0.5, 0.8333, 0.3313], ["H", 0.5, 0.3333, 0.3313], ["H", 0.6667, 0.6667, 0.3313], ["H", 0.8333, 0.0, 0.3313], ["H", 0.6667, 0.1667, 0.3313], ["H", 0.8333, 0.5, 0.3313], ["H", 0.0, 0.8333, 0.3313], ["H", 0.0, 0.3333, 0.3313], ["Si", 0.0027, 0.4985, 0.0061], ["Si", 0.1627, 0.8306, 0.9983], ["Si", 0.9954, 0.0064, 0.9998], ["Si", 0.1793, 0.3392, 0.9975], ["Si", 0.3358, 0.67, 0.0007], ["Si", 0.325, 0.1563, 0.0007], ["Si", 0.5053, 0.4985, 0.9988], ["Si", 0.6665, 0.8319, 0.9987], ["Si", 0.5006, 0.0027, 0.9999], ["Si", 0.6574, 0.3253, 0.9976], ["Si", 0.8342, 0.6702, 0.0071], ["Si", 0.8327, 0.1648, 0.9955], ["C", 0.1663, 0.6665, 0.0137], ["C", 0.3308, 0.9943, 0.0139], ["C", 0.1647, 0.1673, 0.0135], ["C", 0.3396, 0.505, 0.0132], ["C", 0.5021, 0.8355, 0.013], ["C", 0.4961, 0.328, 0.0129], ["C", 0.6668, 0.6668, 0.0141], ["C", 0.8291, 0.9997, 0.013], ["C", 0.669, 0.1685, 0.0124], ["C", 0.831, 0.4976, 0.0113], ["C", 0.0003, 0.8376, 0.0132], ["C", 0.0025, 0.3314, 0.0114], ["Si", 0.1677, 0.667, 0.0539], ["Si", 0.333, 0.9989, 0.0532], ["Si", 0.1664, 0.1674, 0.053], ["Si", 0.3347, 0.5004, 0.0528], ["Si", 0.5012, 0.8343, 0.0529], ["Si", 0.4983, 0.331, 0.0527], ["Si", 0.6662, 0.6675, 0.0541], ["Si", 0.8318, 0.0003, 0.0526], ["Si", 0.6665, 0.1663, 0.0523], ["Si", 0.8319, 0.4985, 0.0542], ["Si", 0.0005, 0.8354, 0.0538], ["Si", 0.0008, 0.3322, 0.0529], ["C", 0.1667, 0.5, 0.0666], ["C", 0.3333, 0.8333, 0.0666], ["C", 0.1667, 1.0, 0.0666], ["C", 0.3333, 0.3333, 0.0666], ["C", 0.5, 0.6667, 0.0666], ["C", 0.5, 0.1667, 0.0666], ["C", 0.6667, 0.5, 0.0666], ["C", 0.8333, 0.8333, 0.0666], ["C", 0.6667, 1.0, 0.0666], ["C", 0.8333, 0.3333, 0.0666], ["C", 0.0, 0.6667, 0.0666], ["C", 0.0, 0.1667, 0.0666], ["Si", 0.1667, 0.5, 0.1067], ["Si", 0.3333, 0.8333, 0.1067], ["Si", 0.1667, 1.0, 0.1067], ["Si", 0.3333, 0.3333, 0.1067], ["Si", 0.5, 0.6667, 0.1067], ["Si", 0.5, 0.1667, 0.1067], ["Si", 0.6667, 0.5, 0.1067], ["Si", 0.8333, 0.8333, 0.1067], ["Si", 0.6667, 1.0, 0.1067], ["Si", 0.8333, 0.3333, 0.1067], ["Si", 0.0, 0.6667, 0.1067], ["Si", 0.0, 0.1667, 0.1067], ["C", 0.1667, 0.6667, 0.1201], ["C", 0.3333, 0.0, 0.1201], ["C", 0.1667, 0.1667, 0.1201], ["C", 0.3333, 0.5, 0.1201], ["C", 0.5, 0.8333, 0.1201], ["C", 0.5, 0.3333, 0.1201], ["C", 0.6667, 0.6667, 0.1201], ["C", 0.8333, 0.0, 0.1201], ["C", 0.6667, 0.1667, 0.1201], ["C", 0.8333, 0.5, 0.1201], ["C", 0.0, 0.8333, 0.1201], ["C", 0.0, 0.3333, 0.1201], ["Si", 0.1667, 0.6667, 0.1601], ["Si", 0.3333, 0.0, 0.1601], ["Si", 0.1667, 0.1667, 0.1601], ["Si", 0.3333, 0.5, 0.1601], ["Si", 0.5, 0.8333, 0.1601], ["Si", 0.5, 0.3333, 0.1601], ["Si", 0.6667, 0.6667, 0.1601], ["Si", 0.8333, 0.0, 0.1601], ["Si", 0.6667, 0.1667, 0.1601], ["Si", 0.8333, 0.5, 0.1601], ["Si", 0.0, 0.8333, 0.1601], ["Si", 0.0, 0.3333, 0.1601], ["C", 1.0, 0.5, 0.1733], ["C", 0.1667, 0.8333, 0.1733], ["C", 0.0, 0.0, 0.1733], ["C", 0.1667, 0.3333, 0.1733], ["C", 0.3333, 0.6667, 0.1733], ["C", 0.3333, 0.1667, 0.1733], ["C", 0.5, 0.5, 0.1733], ["C", 0.6667, 0.8333, 0.1733], ["C", 0.5, 1.0, 0.1733], ["C", 0.6667, 0.3333, 0.1733], ["C", 0.8333, 0.6667, 0.1733], ["C", 0.8333, 0.1667, 0.1733], ["Si", 1.0, 0.5, 0.2134], ["Si", 0.1667, 0.8333, 0.2134], ["Si", 0.0, 0.0, 0.2134], ["Si", 0.1667, 0.3333, 0.2134], ["Si", 0.3333, 0.6667, 0.2134], ["Si", 0.3333, 0.1667, 0.2134], ["Si", 0.5, 0.5, 0.2134], ["Si", 0.6667, 0.8333, 0.2134], ["Si", 0.5, 1.0, 0.2134], ["Si", 0.6667, 0.3333, 0.2134], ["Si", 0.8333, 0.6667, 0.2134], ["Si", 0.8333, 0.1667, 0.2134], ["C", 0.1667, 0.6667, 0.2268], ["C", 0.3333, 0.0, 0.2268], ["C", 0.1667, 0.1667, 0.2268], ["C", 0.3333, 0.5, 0.2268], ["C", 0.5, 0.8333, 0.2268], ["C", 0.5, 0.3333, 0.2268], ["C", 0.6667, 0.6667, 0.2268], ["C", 0.8333, 0.0, 0.2268], ["C", 0.6667, 0.1667, 0.2268], ["C", 0.8333, 0.5, 0.2268], ["C", 0.0, 0.8333, 0.2268], ["C", 0.0, 0.3333, 0.2268], ["H", 0.1667, 0.6667, 0.2495], ["H", 0.3333, 0.0, 0.2495], ["H", 0.1667, 0.1667, 0.2495], ["H", 0.3333, 0.5, 0.2495], ["H", 0.5, 0.8333, 0.2495], ["H", 0.5, 0.3333, 0.2495], ["H", 0.6667, 0.6667, 0.2495], ["H", 0.8333, 0.0, 0.2495], ["H", 0.6667, 0.1667, 0.2495], ["H", 0.8333, 0.5, 0.2495], ["H", 0.0, 0.8333, 0.2495], ["H", 0.0, 0.3333, 0.2495], ["N", 0.1923, 0.7814, 0.7281], ["O", 0.0095, 0.816, 0.7809], ["Lu", 0.4954, 0.1622, 0.6426], ["O", 0.5484, 0.9218, 0.9131], ["Lu", 0.6354, 0.0511, 0.6987], ["O", 0.5361, 0.5953, 0.7736], ["O", 0.5005, 0.0105, 0.9652], ["O", 0.702, 0.8678, 0.6768], ["N", 0.0505, 0.8663, 0.6735], ["N", 0.2255, 0.8722, 0.8984], ["O", 0.2924, 0.3682, 0.8061], ["Lu", 0.3748, 0.2208, 0.818], ["O", 0.16, 0.3344, 0.6706], ["N", 0.8868, 0.8327, 0.9156], ["Lu", 0.6232, 0.3882, 0.8787], ["Lu", 0.3394, 0.41, 0.7623], ["O", 0.005, 0.0127, 0.6154], ["Lu", 0.3334, 0.8501, 0.9394], ["O", 0.4872, 0.498, 0.616], ["Lu", 0.7584, 0.6519, 0.7677], ["O", 0.3171, 0.1455, 0.6689], ["O", 0.7623, 0.8074, 0.8031], ["Lu", 0.4127, 0.8896, 0.7535], ["N", 0.4935, 0.0828, 0.7291], ["O", 0.4665, 0.3765, 0.728], ["O", 0.3308, 0.1622, 0.6143], ["Lu", 0.8327, 0.0132, 0.6386], ["O", 0.5776, 0.2622, 0.7989], ["N", 0.0031, 0.5138, 0.6843], ["Lu", 0.3784, 0.5514, 0.941], ["O", 0.8298, 0.0989, 0.7259], ["Hf", 0.9663, 0.8836, 0.8169], ["Lu", 0.5699, 0.6809, 0.703], ["Lu", 0.3351, 0.4834, 0.8692], ["Lu", 0.7807, 0.9814, 0.766], ["O", 0.8533, 0.1639, 0.9043], ["Lu", 0.7775, 0.958, 0.931], ["Lu", 0.9604, 0.6497, 0.7127], ["O", 0.1434, 0.0714, 0.8331], ["Lu", 0.8512, 0.3336, 0.6454], ["O", 0.5058, 0.0114, 0.6138], ["Lu", 0.559, 0.2712, 0.7552], ["O", 0.7835, 0.8085, 0.7367], ["N", 0.4348, 0.7028, 0.8512], ["Lu", 0.5365, 0.7373, 0.81], ["O", 0.3041, 0.1282, 0.9668], ["O", 0.3249, 0.1814, 0.7714], ["O", 0.9387, 0.7459, 0.8456], ["Hf", 0.3138, 0.4683, 0.6427], ["O", 0.6471, 0.3195, 0.963], ["O", 0.3342, 0.6864, 0.9661], ["O", 0.1142, 0.3641, 0.854], ["Lu", 0.9814, 0.7332, 0.888], ["Lu", 0.2758, 0.9758, 0.701], ["Lu", 0.4592, 0.8269, 0.6391], ["O", 0.2061, 0.1675, 0.9134], ["O", 0.4772, 0.4673, 0.6722], ["Lu", 0.4269, 0.2952, 0.9392], ["N", 0.2171, 0.4366, 0.7269], ["N", 0.2121, 0.359, 0.9626], ["O", 0.7596, 0.6445, 0.6866], ["Lu", 0.1035, 0.96, 0.9381], ["O", 0.3865, 0.651, 0.67], ["O", 0.8533, 0.1644, 0.671], ["Lu", 0.6413, 0.4226, 0.6982], ["N", 0.6526, 0.8281, 0.6191], ["Lu", 0.0132, 0.6745, 0.6437], ["O", 0.1742, 0.3342, 0.6141], ["Lu", 0.0745, 0.2255, 0.8188], ["O", 0.9992, 0.4995, 0.6163], ["N", 0.1292, 0.0744, 0.7197], ["N", 0.0019, 0.0768, 0.7813], ["Lu", 0.8979, 0.2798, 0.8664], ["Hf", 0.1573, 0.0047, 0.6399], ["Lu", 0.2485, 0.6327, 0.7058], ["O", 0.4161, 0.3261, 0.8578], ["O", 0.6721, 0.3228, 0.6165], ["Lu", 0.4194, 0.8712, 0.8739], ["O", 0.6643, 0.264, 0.6745], ["Lu", 0.9111, 0.9356, 0.7018], ["O", 0.431, 0.0456, 0.8461], ["Lu", 0.999, 0.31, 0.7046], ["O", 0.8326, 0.1751, 0.6141], ["N", 0.8378, 0.1635, 0.9598], ["Lu", 0.3093, 0.0996, 0.8812], ["Lu", 0.671, 0.6513, 0.6422], ["O", 0.3198, 0.6374, 0.6154], ["O", 0.7288, 0.3087, 0.8531], ["N", 0.5339, 0.5071, 0.9638], ["Lu", 0.0723, 0.2655, 0.9279], ["O", 0.2203, 0.4684, 0.9083], ["N", 0.1468, 0.8163, 0.9632], ["Lu", 0.6594, 0.1644, 0.9335], ["O", 0.8101, 0.5327, 0.904], ["O", 0.8448, 0.1453, 0.8306], ["Hf", 0.1279, 0.0228, 0.7605], ["O", 0.5184, 0.5139, 0.9066], ["Lu", 0.714, 0.6193, 0.9317], ["Lu", 0.6301, 0.1257, 0.8217], ["O", 0.6646, 0.812, 0.9644], ["N", 0.509, 0.2081, 0.9067], ["O", 0.4443, 0.9667, 0.6705], ["N", 0.8391, 0.6609, 0.619], ["O", 0.4864, 0.8019, 0.7223], ["N", 0.7644, 0.4888, 0.7388], ["Lu", 0.2842, 0.2886, 0.6993], ["N", 0.1791, 0.8509, 0.6191], ["O", 0.984, 0.0107, 0.9654], ["N", 0.5725, 0.9364, 0.7885]]}, "definitions": "The barrier for holes is the channel's valence edge less the insulator's, and that for electrons is the insulator's conduction edge less the channel's. By our own rule, the glass's valence edge passes over one filled level for every 20 anions, which in oxides usually puts it 0.2 to 0.7 eV under the highest, and with nitrogen can put it further. Its conduction edge passes over up to as many empty levels that are spread over fewer than ten atoms.", "run_times": ["r²SCAN and HSE06 on the channel's crystal (8 atoms): 8 s on 16 vCPUs (Intel Xeon).", "melt, quench and vibrations of the glass with PET-MAD, 6 runs (101 atoms): 1,568 to 1,692 s each on 4 vCPUs (AMD EPYC).", "r²SCAN relaxation of the glass in the DFT code, 6 runs (101 atoms): 495 to 1,159 s each on 16 vCPUs (AMD EPYC, Intel Xeon).", "levels of the glass in the DFT code, once with HSE06 and twice with dielectric-dependent PBE0, 6 runs (101 atoms): 667 to 1,086 s each on 16 vCPUs (AMD EPYC, Intel Xeon).", "melt and quench of the insulator on the channel with PET-MAD, 10 runs (277 atoms): 819 to 1,585 s each on 16 vCPUs (AMD EPYC, Intel Xeon).", "r²SCAN relaxation of the stack in the DFT code, 10 runs (373 atoms): 244 to 989 s each on 16 vCPUs (AMD EPYC, Intel Xeon)."]}